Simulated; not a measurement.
{"formula": "Cu3NbSe4", "space_group": "P-43m", "property": "relaxed structure and ground state", "method": {"name": "r²SCAN0", "program": "dft", "in_general": "The crystal is relaxed with density functional theory in a plane-wave PAW code, using r²SCAN0, a hybrid of r²SCAN with a quarter of exact exchange, with spin. DFT starts from a learned potential's guess (PET-MAD or PET-OMat) where that lies near the starting structure, and from the starting structure too where the guess goes far. A few collinear magnetic orders are tried wherever a moment survives, and the relaxation keeps the starting symmetry unless such an order lowers it. All this is at 0 K, for perfectly ordered crystals, without zero-point energy, spin–orbit coupling, a Hubbard U or long-range dispersion forces. Here r²SCAN relaxes each crystal first and searches its magnetic orders. r²SCAN0 then relaxes it again on a coarser k-mesh, and its energy is corrected to the usual mesh by the change that r²SCAN shows between the two. In HSE06, where we tested it, that leaves an error of about 2 meV per atom in an insulator, and up to 20 in a metal. Where both functionals give a crystal no moments and a gap of over 0.15 eV, and r²SCAN shows that the coarser mesh displaces its structure, that is corrected in the same way.", "caveats": ["Here k is in the reciprocal axes of the conventional cell. r²SCAN0 is meant for wide gaps. In our tests, those that it put under 5 eV were 0.8 eV too wide on average."]}, "values": {"volume_Å3_per_atom": 23.17, "density_g_per_cm3": 5.37, "formation_energy_eV_per_atom": -0.74, "band_gap_eV": 3.1, "least_direct_gap_eV": 3.64, "magnetic_order": "none"}, "structure": {"cell": {"a": 5.702}, "sites": [["Cu", "3c", 0, 0.5, 0.5], ["Nb", "1b", 0.5, 0.5, 0.5], ["Se", "4e", 0.2547, 0.2547, 0.2547]], "relaxed_in": "r²SCAN0", "starting_structure": "a calculated one from the Materials Project", "before_relaxation": {"space_group": "P-43m", "cell": {"a": 5.665}, "sites": [["Cu", "3c", 0, 0.5, 0.5], ["Nb", "1b", 0.5, 0.5, 0.5], ["Se", "4e", 0.2499, 0.2499, 0.2499]]}}, "notes_on_the_results": {"notes": ["Relaxed Cu₃NbSe₄: space group P-43m, 8 atoms in the primitive cell, 23.17 Å³ per atom, 5.37 g/cm³", "Neighbours: Cu has 4 Se at 2.45 Å and 2 Nb at 2.85 Å [CuSe₄ tetrahedron]. Nb has 4 Se at 2.42 Å and 6 Cu at 2.85 Å [NbSe₄ tetrahedron]. Se has 1 Nb at 2.42 Å and 3 Cu at 2.45 Å.", "Formation energy: −0.740 eV per atom, from fcc Cu (space group Fm-3m), bcc Nb (space group Im-3m) and trigonal Se (space group P3_121).", "Magnetism: no moments.", "r²SCAN had relaxed the crystal to 22.70 Å³ per atom.", "Band gap (r²SCAN0): 3.10 eV, indirect, from R to X. The least direct gap is 3.64 eV, at a point near k = (0.5, 0.5, 0.25). On this structure r²SCAN's gap is 1.58 eV, and its least direct gap is 2.05 eV. Here k is in the reciprocal axes of the conventional cell. r²SCAN0 is meant for wide gaps. In our tests, those that it put under 5 eV were 0.8 eV too wide on average."]}, "run_times": {"this_calculation": ["r²SCAN single point, 4 runs (8 atoms): from 8 s (256 k-points) to 18 s (54 k-points, spin-polarised) on 4 vCPUs, summing to 49 s.", "r²SCAN relaxation (8 atoms, 54 k-points, 4 steps): 12 s on 4 vCPUs (Intel Xeon Platinum 8259CL).", "r²SCAN0 relaxation (8 atoms, 32 k-points, 5 steps): 24 s on 16 vCPUs (AMD EPYC).", "r²SCAN single point with band energies, 2 runs (8 atoms, 54 k-points): 8 s (bands at 18 k-points) and 9 s (bands at 28 k-points) on 4 vCPUs (AMD EPYC).", "r²SCAN0 single point with band energies (8 atoms, 54 k-points, bands at 3 k-points): 29 s on 16 vCPUs (AMD EPYC).", "Together these used 19 vCPU-minutes."]}}